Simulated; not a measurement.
{"formula": "Na3Y3HfS8", "space_group": "R-3m", "property": "electric field gradients and quadrupole couplings", "method": {"name": "r²SCAN", "program": "dft", "known_error": "In our tests on 74 crystals, 83 quadrupole couplings of various elements lay typically 10% from the measured ones, and within 25% four times in five, though small ones can be far off."}, "notes": ["The gradients are for atoms at rest. Vzz is the tensor's principal value of largest size. A coupling is the size of eQVzz/h, for the isotope's tabulated quadrupole moment Q (Stone, IAEA, INDC(NDS)-0833, 2021). A site's number counts its element's sites in the structure's order.", "Spin–orbit coupling is left out, which can move the gradients at and beside Hf. In our tests it moved some heavy elements' by next to nothing, and Bi's in Bi₂Se₃ by over half.", "The remaining notes are on the crystal's structure and ground state.", "The gap in r²SCAN is typically 20 to 30% too narrow, by our tests."], "structure": {"cell": {"a": 7.833, "c": 19.996}, "sites": [["Na", "9d", 0.5, 0, 0.5], ["Y", "9e", 0.5, 0, 0], ["Hf", "3a", 0, 0, 0], ["S", "6c", 0, 0, 0.2572], ["S", "18h", 0.157, 0.843, 0.0725]], "relaxed_in": "r²SCAN", "starting_structure": "a calculated one from the Alexandria database"}, "values": {"sites": {"Na": {"Vzz_1e21_V_per_m2": -0.22, "asymmetry": 0.19, "Vzz_axis": "at 47° to its shortest bond (to S)", "isotope": "23Na", "quadrupole_coupling_size_MHz": 0.559, "highest_NQR_line_MHz": 0.281}, "Y": {"Vzz_1e21_V_per_m2": 2.58, "asymmetry": 0.05}, "Hf": {"Vzz_1e21_V_per_m2": 1.59, "asymmetry": 0.0, "isotope": "177Hf", "quadrupole_coupling_size_MHz": 129, "highest_NQR_line_MHz": 27.7}, "S1": {"Vzz_1e21_V_per_m2": 0.7, "asymmetry": 0.0, "isotope": "33S", "quadrupole_coupling_size_MHz": 1.18, "highest_NQR_line_MHz": 0.59}, "S2": {"Vzz_1e21_V_per_m2": 1.24, "asymmetry": 0.21, "isotope": "33S", "quadrupole_coupling_size_MHz": 2.08, "highest_NQR_line_MHz": 1.05}}}, "ground_state": {"method": "r²SCAN", "program": "dft", "energy_above_hull_meV_per_atom": 0, "magnetic_order": "none"}, "run_times": {"this_property": ["r²SCAN single point with electric field gradients (15 atoms, 5×5×5 k-mesh): 18 s on 4 vCPUs (Intel Xeon)."]}}